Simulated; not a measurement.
{"material": "amorphous Si₀.₇Be₀.₃O₁.₇ on monolayer MoS₂", "family": "amorphous insulators on monolayer channels", "design": {"channel": "MoS2", "host": "Si", "guest": "Be", "share": 0.3, "nitrogen": 0}, "what": "one periodic stack of amorphous Si₀.₇Be₀.₃O₁.₇ and monolayer MoS₂, with two interfaces", "formula": "Be15Mo12H8O89S24Si35", "method": "A stack is periodic, with one perfect trigonal prismatic sheet of 12 formula units between the two faces of a film of the insulator. The film was melted and quenched alone by the learned potential PET-MAD, with every mass set to 25 u, and four hydrogens on each face, which extra anions balance (two H₂O in an oxide). Restraints kept it within 21 Å, the anions apart, and each hydrogen on an anion near its face. That potential, with D3's dispersion, laid the sheet on the film and set the stack's height. Then r²SCAN+rVV10 relaxed its atoms for up to about eight steps at Γ, and r²SCAN at one other k-point lined up the sheet and the film's middle by the potentials at their atoms. The insulator's edges are medians over 6 cells of the glass alone, which PET-MAD quenched and r²SCAN relaxed. They are from PBE0 with 1/ε∞ of exact exchange, in one snapshot of PET-MAD's zero-point and 300 K vibrations. The sheet is cut from the 2H crystal, as r²SCAN+rVV10 relaxes that. Its edges are the free sheet's in HSE06, each moved as spin–orbit coupling moves r²SCAN's. The code is our DFT code, but for the crystal, the spin–orbit shifts and the glass's ε∞, which are VASP's.", "check_against_measurements": {"summary": "This method failed its check, against 20 barriers for holes by photoemission on MoS₂ and WS₂ of one or more layers. A change of insulator was 1.31 eV off (root mean square), where 0.5 was allowed and predicting no change gives 1.28. The values were 1.0 eV off, and the worst, one each of TiO₂ and ZnO, 2.5 eV. Three changes of channel on silica were 0.95 eV off, against 0.57. Six conduction edges by internal photoemission were from 0.4 eV too low to 1.4 eV too high. These figures are from before hydrogen was tethered to the anions in the melt. The channel's gap, which the barrier for electrons subtracts, is unchecked, as are the density, the permittivity and the bonds.", "properties": {}}, "caveats": ["The barriers rest on the dipoles of the film's faces, which the potential and the assumed amount of hydrogen set, and the standard errors leave that out. The potential feels no long-range field, and nothing keeps a film unpolarised. So a stack's barriers are for the film's middle, between faces whose own can differ by 2 eV. An insulator that is grown on a sheet may meet it quite differently, and its screening of the sheet's gap isn't included.", "A stack has a gap if r²SCAN gives it over 0.3 eV at its one k-point. The others are averaged in, and the mean is unsound if they are the majority.", "By our own rule, a cell is partly crystallised if its cations' strongest Bragg peak is over half a perfect crystal's. Glassy ones have 0.15 to 0.4 of it, and some lie between.", "The hybrid's gaps of these glasses can miss those of real films by about 2 eV either way. Silica's is 9.9 eV against a measured 8.9 (Afanas'ev and Stesmans, 2000).", "The quick quench leaves defects in some films, such as molecules of water, or silicon with under four anions."], "against_photoemission": "This very pair wasn't compared. In the check's SiO₂ on monolayer MoS₂, the insulator's conduction edge over the channel's valence edge is 1.41 eV above one group's measured value. In the check's SiO₂ on multilayer MoS₂, the insulator's conduction edge over the channel's valence edge is 0.97 eV above one group's measured value. This design may miss by another amount.", "this_stack": {"electron_barrier_ev": 4.344, "hole_barrier_ev": 2.613, "r2scan_gap_at_one_k_point_ev": 0.02}, "mean_of_all_stacks": {"electron_barrier_ev": 3.12, "hole_barrier_ev": 3.838, "percent_with_a_gap": 87.5}, "partly_crystallised": false, "strongest_bragg_peak_of_the_cations": 0.174, "closest_pair_across_without_hydrogen": {"atoms": "S–O", "angstrom": 2.76}, "hydrogens_on_no_anion": 0, "oxygens_with_two_or_more_hydrogens": 0, "silicons_with_under_four_anions": 2, "quench_ps": 14.4, "structure_from_learned_potential": {"lattice_angstrom": [[11.0, 0.0, 0.0], [-5.5, 9.526, 0.0], [0.0, 0.0, 27.534]], "sites_fractional": [["Mo", 0.1535, 0.6559, 0.0548], ["S", 0.8209, 0.3235, 0.9979], ["S", 0.821, 0.323, 0.1107], ["Mo", 0.3207, 0.9893, 0.0551], ["S", 0.9872, 0.6566, 0.9984], ["S", 0.9868, 0.6548, 0.1117], ["Mo", 0.1543, 0.1565, 0.0545], ["S", 0.8198, 0.8204, 0.0008], ["S", 0.8209, 0.8234, 0.1123], ["Mo", 0.3206, 0.4891, 0.055], ["S", 0.9875, 0.1563, 0.9982], ["S", 0.9888, 0.159, 0.1108], ["Mo", 0.4865, 0.8226, 0.0551], ["S", 0.1555, 0.4903, 0.998], ["S", 0.1536, 0.4891, 0.1111], ["Mo", 0.4872, 0.3223, 0.0547], ["S", 0.1536, 0.9883, 0.9988], ["S", 0.1548, 0.9908, 0.1116], ["Mo", 0.6527, 0.6545, 0.0562], ["S", 0.321, 0.3235, 0.9982], ["S", 0.3209, 0.3227, 0.1112], ["Mo", 0.8221, 0.9903, 0.0551], ["S", 0.4879, 0.6559, 0.9994], ["S", 0.4855, 0.6558, 0.1121], ["Mo", 0.654, 0.1571, 0.0543], ["S", 0.3203, 0.8229, 0.9987], ["S", 0.3193, 0.8228, 0.1115], ["Mo", 0.8208, 0.4893, 0.0548], ["S", 0.4863, 0.1556, 0.9982], ["S", 0.4878, 0.1565, 0.111], ["Mo", 0.9878, 0.822, 0.0557], ["S", 0.6539, 0.4904, 0.9986], ["S", 0.654, 0.4874, 0.1118], ["Mo", 0.9879, 0.3236, 0.0542], ["S", 0.6548, 0.9889, 0.9986], ["S", 0.6556, 0.9922, 0.1105], ["Si", 0.1628, 0.7376, 0.5613], ["Be", 0.1562, 0.1645, 0.8298], ["O", 0.1099, 0.3178, 0.2775], ["O", 0.6566, 0.4965, 0.3493], ["Si", 0.5089, 0.4925, 0.3526], ["Si", 0.8479, 0.8394, 0.884], ["Si", 0.7356, 0.89, 0.7942], ["O", 0.6544, 0.0424, 0.5347], ["Si", 0.5618, 0.7067, 0.7192], ["O", 0.5374, 0.5642, 0.6937], ["Si", 0.3708, 0.4528, 0.6838], ["Si", 0.0128, 0.0203, 0.6921], ["O", 0.451, 0.4631, 0.407], ["O", 0.3091, 0.5469, 0.6587], ["O", 0.5486, 0.6496, 0.3357], ["O", 0.1411, 0.4368, 0.5229], ["O", 0.7425, 0.5088, 0.4579], ["O", 0.0368, 0.6568, 0.2425], ["Si", 0.539, 0.7442, 0.8785], ["O", 0.9522, 0.9643, 0.9196], ["O", 0.0323, 0.9174, 0.7284], ["O", 0.7153, 0.4987, 0.5518], ["Si", 0.4833, 0.902, 0.6936], ["Si", 0.3026, 0.0515, 0.5419], ["O", 0.8891, 0.7168, 0.8787], ["Si", 0.7839, 0.8201, 0.5035], ["O", 0.2383, 0.9035, 0.57], ["O", 0.4882, 0.3879, 0.4926], ["Si", 0.4347, 0.6672, 0.3047], ["O", 0.4516, 0.2258, 0.4131], ["O", 0.9492, 0.3277, 0.7738], ["O", 0.3204, 0.7518, 0.8241], ["O", 0.933, 0.8191, 0.2617], ["Be", 0.7584, 0.4661, 0.3183], ["O", 0.4997, 0.93, 0.7537], ["Si", 0.812, 0.4096, 0.4616], ["O", 0.4875, 0.8314, 0.3018], ["Si", 0.2243, 0.3716, 0.3189], ["O", 0.477, 0.827, 0.9103], ["O", 0.9816, 0.2481, 0.4292], ["Si", 0.4801, 0.096, 0.4022], ["Si", 0.6469, 0.5144, 0.503], ["Be", 0.1744, 0.2283, 0.751], ["Be", 0.8332, 0.3107, 0.7427], ["O", 0.372, 0.3513, 0.6404], ["O", 0.2374, 0.2496, 0.4485], ["O", 0.6766, 0.0836, 0.2724], ["O", 0.8162, 0.7251, 0.6038], ["O", 0.0286, 0.6279, 0.8119], ["O", 0.4719, 0.1228, 0.5376], ["O", 0.2246, 0.5663, 0.4348], ["Si", 0.6059, 0.9205, 0.2593], ["O", 0.1419, 0.832, 0.3188], ["O", 0.9938, 0.6635, 0.5621], ["O", 0.799, 0.3384, 0.4086], ["O", 0.4349, 0.5776, 0.8752], ["Be", 0.7949, 0.6495, 0.3597], ["O", 0.834, 0.7737, 0.3898], ["Si", 0.9664, 0.8556, 0.4249], ["O", 0.1347, 0.2786, 0.5974], ["O", 0.0496, 0.0271, 0.4224], ["O", 0.8389, 0.5065, 0.6332], ["O", 0.8012, 0.9077, 0.5567], ["O", 0.1302, 0.2611, 0.3601], ["O", 0.3373, 0.9568, 0.3857], ["Si", 0.2335, 0.6384, 0.6567], ["Be", 0.6417, 0.0645, 0.7666], ["O", 0.8598, 0.2128, 0.341], ["Si", 0.1923, 0.8172, 0.3734], ["Be", 0.0907, 0.202, 0.4145], ["O", 0.2742, 0.1589, 0.5716], ["Si", 0.2338, 0.2196, 0.6182], ["O", 0.1501, 0.486, 0.8477], ["O", 0.1554, 0.0995, 0.6579], ["O", 0.1032, 0.8936, 0.8238], ["O", 0.7257, 0.2862, 0.5], ["O", 0.7732, 0.9461, 0.4753], ["Be", 0.9992, 0.1921, 0.3151], ["O", 0.5702, 0.8223, 0.6793], ["O", 0.6502, 0.6644, 0.5024], ["Be", 0.1203, 0.97, 0.7752], ["O", 0.7094, 0.7859, 0.7498], ["Si", 0.1382, 0.5483, 0.4859], ["Be", 0.1749, 0.0902, 0.4585], ["Si", 0.0449, 0.3204, 0.5638], ["Si", 0.893, 0.9433, 0.2593], ["O", 0.826, 0.3079, 0.6835], ["O", 0.3806, 0.3896, 0.316], ["O", 0.4317, 0.6683, 0.7542], ["O", 0.7736, 0.0477, 0.7788], ["Be", 0.6647, 0.1866, 0.6921], ["Be", 0.9453, 0.1774, 0.771], ["Si", 0.926, 0.3134, 0.3902], ["O", 0.2188, 0.668, 0.5997], ["O", 0.9764, 0.4987, 0.4726], ["O", 0.0716, 0.5415, 0.6752], ["O", 0.1786, 0.1366, 0.8832], ["O", 0.6737, 0.2064, 0.7485], ["Si", 0.1667, 0.6378, 0.8412], ["O", 0.1337, 0.7171, 0.8884], ["Be", 0.061, 0.3641, 0.814], ["Si", 0.7944, 0.0367, 0.5254], ["O", 0.2377, 0.0267, 0.4884], ["Si", 0.1877, 0.5965, 0.3807], ["O", 0.0367, 0.4669, 0.3663], ["O", 0.5556, 0.0534, 0.6683], ["O", 0.9449, 0.04, 0.3054], ["O", 0.209, 0.1309, 0.7826], ["O", 0.9588, 0.3717, 0.5972], ["O", 0.5073, 0.8755, 0.211], ["O", 0.7401, 0.3383, 0.2957], ["Be", 0.8322, 0.8646, 0.6129], ["O", 0.9613, 0.0309, 0.2089], ["O", 0.9184, 0.8168, 0.4821], ["O", 0.0663, 0.2275, 0.8132], ["O", 0.6853, 0.7698, 0.9033], ["O", 0.3175, 0.7917, 0.6823], ["O", 0.5854, 0.1285, 0.3565], ["Si", 0.0322, 0.7462, 0.8498], ["Si", 0.5939, 0.1282, 0.5055], ["O", 0.075, 0.7982, 0.4127], ["O", 0.2828, 0.5588, 0.3367], ["Si", 0.4056, 0.3276, 0.4418], ["O", 0.2812, 0.3657, 0.7286], ["Si", 0.0035, 0.7361, 0.2856], ["Be", 0.432, 0.782, 0.786], ["O", 0.8847, 0.9605, 0.6544], ["O", 0.3981, 0.5964, 0.2514], ["O", 0.887, 0.619, 0.3228], ["O", 0.7201, 0.8694, 0.2543], ["O", 0.9338, 0.1817, 0.5332], ["O", 0.2067, 0.7037, 0.5083], ["O", 0.5416, 0.0656, 0.451], ["Si", 0.7098, 0.1919, 0.3167], ["Si", 0.842, 0.603, 0.5892], ["O", 0.0172, 0.1473, 0.7254], ["Si", 0.9287, 0.4322, 0.6472], ["O", 0.8555, 0.9037, 0.8303], ["O", 0.5873, 0.8269, 0.8257], ["H", 0.0253, 0.129, 0.2152], ["H", 0.4072, 0.6593, 0.2252], ["H", 0.0359, 0.571, 0.25], ["H", 0.5534, 0.9112, 0.1802], ["H", 0.0502, 0.0415, 0.9041], ["H", 0.4021, 0.8286, 0.8919], ["H", 0.2264, 0.0836, 0.8817], ["H", 0.3385, 0.5396, 0.8633]]}, "structure_after_r2scan": {"lattice_angstrom": [[11.0, 0.0, 0.0], [-5.5, 9.526, 0.0], [0.0, 0.0, 27.534]], "sites_fractional": [["Mo", 0.1692, 0.6651, 0.0528], ["S", 0.8364, 0.3323, 0.9961], ["S", 0.837, 0.3321, 0.1092], ["Mo", 0.3365, 0.9986, 0.0529], ["S", 0.0031, 0.6659, 0.9964], ["S", 0.0034, 0.6647, 0.1098], ["Mo", 0.1701, 0.1655, 0.0527], ["S", 0.8356, 0.8304, 0.9989], ["S", 0.8371, 0.8324, 0.111], ["Mo", 0.3368, 0.4987, 0.0532], ["S", 0.003, 0.1649, 0.9964], ["S", 0.005, 0.1675, 0.1093], ["Mo", 0.5028, 0.8324, 0.0533], ["S", 0.1708, 0.4993, 0.996], ["S", 0.1693, 0.4986, 0.1094], ["Mo", 0.5034, 0.3327, 0.053], ["S", 0.1689, 0.9976, 0.9966], ["S", 0.1706, 0.9996, 0.1099], ["Mo", 0.6694, 0.6649, 0.0545], ["S", 0.337, 0.3327, 0.9962], ["S", 0.3365, 0.3319, 0.1095], ["Mo", 0.838, 0.9989, 0.0537], ["S", 0.5043, 0.6658, 0.9977], ["S", 0.5017, 0.6651, 0.1105], ["Mo", 0.6697, 0.1655, 0.0528], ["S", 0.3367, 0.8319, 0.9965], ["S", 0.335, 0.8318, 0.1095], ["Mo", 0.8371, 0.499, 0.053], ["S", 0.503, 0.1656, 0.9963], ["S", 0.5032, 0.1655, 0.1093], ["Mo", 0.0032, 0.8321, 0.0537], ["S", 0.6702, 0.5003, 0.9968], ["S", 0.6701, 0.4975, 0.1101], ["Mo", 0.0036, 0.3326, 0.0526], ["S", 0.6706, 0.9982, 0.9969], ["S", 0.6709, 0.0001, 0.1095], ["Si", 0.1477, 0.7339, 0.562], ["Be", 0.1643, 0.1692, 0.832], ["O", 0.0955, 0.3195, 0.2801], ["O", 0.6432, 0.4979, 0.3502], ["Si", 0.4956, 0.4936, 0.3551], ["Si", 0.8646, 0.8334, 0.88], ["Si", 0.7473, 0.8701, 0.7884], ["O", 0.6359, 0.0377, 0.538], ["Si", 0.5744, 0.7025, 0.7097], ["O", 0.5473, 0.5661, 0.679], ["Si", 0.3794, 0.4545, 0.6726], ["Si", 0.0204, 0.0298, 0.6903], ["O", 0.4404, 0.4635, 0.4098], ["O", 0.3048, 0.5431, 0.6543], ["O", 0.5333, 0.6508, 0.3391], ["O", 0.1306, 0.4331, 0.5256], ["O", 0.7331, 0.5097, 0.4626], ["O", 0.0231, 0.6591, 0.2419], ["Si", 0.5555, 0.7323, 0.8755], ["O", 0.959, 0.968, 0.9135], ["O", 0.0381, 0.9317, 0.7302], ["O", 0.7, 0.5011, 0.5571], ["Si", 0.4881, 0.8982, 0.6928], ["Si", 0.2834, 0.044, 0.5389], ["O", 0.9211, 0.7222, 0.8793], ["Si", 0.7702, 0.82, 0.5052], ["O", 0.2179, 0.8999, 0.5693], ["O", 0.4771, 0.386, 0.4952], ["Si", 0.4207, 0.6675, 0.307], ["O", 0.4421, 0.2266, 0.4148], ["O", 0.9512, 0.3158, 0.7766], ["O", 0.3326, 0.7181, 0.8206], ["O", 0.9301, 0.8283, 0.2625], ["Be", 0.7442, 0.4671, 0.3187], ["O", 0.5114, 0.9144, 0.7531], ["Si", 0.7978, 0.4062, 0.4652], ["O", 0.4719, 0.831, 0.3024], ["Si", 0.2109, 0.3726, 0.3212], ["O", 0.5041, 0.8265, 0.9056], ["O", 0.968, 0.2459, 0.4316], ["Si", 0.4678, 0.0943, 0.4046], ["Si", 0.6347, 0.514, 0.5069], ["Be", 0.202, 0.2323, 0.7436], ["Be", 0.8354, 0.3011, 0.7451], ["O", 0.3681, 0.3527, 0.6274], ["O", 0.2265, 0.247, 0.4502], ["O", 0.6658, 0.0831, 0.2748], ["O", 0.8161, 0.7315, 0.6088], ["O", 0.0465, 0.6274, 0.8108], ["O", 0.4535, 0.1205, 0.5398], ["O", 0.2116, 0.5617, 0.4369], ["Si", 0.5955, 0.9202, 0.2615], ["O", 0.1312, 0.8267, 0.3199], ["O", 0.9786, 0.6558, 0.5635], ["O", 0.7827, 0.3343, 0.4122], ["O", 0.4487, 0.5655, 0.8774], ["Be", 0.7814, 0.6513, 0.3598], ["O", 0.8182, 0.7726, 0.3912], ["Si", 0.9515, 0.8542, 0.4259], ["O", 0.1097, 0.2675, 0.6008], ["O", 0.0363, 0.0257, 0.423], ["O", 0.8322, 0.509, 0.6377], ["O", 0.7907, 0.908, 0.5589], ["O", 0.1188, 0.2632, 0.3626], ["O", 0.3246, 0.9554, 0.3877], ["Si", 0.2305, 0.6366, 0.6561], ["Be", 0.6517, 0.0486, 0.7673], ["O", 0.8473, 0.2133, 0.3435], ["Si", 0.1796, 0.8158, 0.3753], ["Be", 0.0779, 0.2015, 0.4165], ["O", 0.2372, 0.1465, 0.564], ["Si", 0.2214, 0.2164, 0.6129], ["O", 0.142, 0.4679, 0.8525], ["O", 0.1639, 0.1046, 0.6568], ["O", 0.1293, 0.8984, 0.8215], ["O", 0.7093, 0.2843, 0.504], ["O", 0.7556, 0.9446, 0.4778], ["Be", 0.9855, 0.1938, 0.3177], ["O", 0.5775, 0.8236, 0.6738], ["O", 0.6374, 0.664, 0.5049], ["Be", 0.1321, 0.9803, 0.7763], ["O", 0.7202, 0.7742, 0.7412], ["Si", 0.1254, 0.5429, 0.4881], ["Be", 0.1651, 0.0867, 0.4574], ["Si", 0.0286, 0.3175, 0.5657], ["Si", 0.8815, 0.9464, 0.262], ["O", 0.8246, 0.3089, 0.6869], ["O", 0.3674, 0.3913, 0.3183], ["O", 0.4434, 0.6553, 0.7455], ["O", 0.7842, 0.0301, 0.7762], ["Be", 0.6643, 0.1827, 0.6962], ["Be", 0.9508, 0.1673, 0.7734], ["Si", 0.9109, 0.312, 0.3933], ["O", 0.2109, 0.6717, 0.6006], ["O", 0.9628, 0.4908, 0.4756], ["O", 0.0703, 0.5408, 0.6766], ["O", 0.1999, 0.1469, 0.8839], ["O", 0.679, 0.1913, 0.7527], ["Si", 0.1775, 0.6242, 0.8404], ["O", 0.1649, 0.7233, 0.8851], ["Be", 0.0487, 0.3429, 0.8208], ["Si", 0.7771, 0.0344, 0.5281], ["O", 0.2296, 0.0178, 0.484], ["Si", 0.1729, 0.5944, 0.3835], ["O", 0.0203, 0.4662, 0.3693], ["O", 0.5548, 0.053, 0.6707], ["O", 0.9345, 0.0421, 0.3084], ["O", 0.2204, 0.1438, 0.7838], ["O", 0.9478, 0.3755, 0.5987], ["O", 0.5054, 0.8785, 0.2113], ["O", 0.725, 0.3366, 0.2982], ["Be", 0.829, 0.8705, 0.614], ["O", 0.9402, 0.0363, 0.2114], ["O", 0.9052, 0.8181, 0.4835], ["O", 0.047, 0.2015, 0.8217], ["O", 0.7025, 0.7583, 0.8992], ["O", 0.3219, 0.7869, 0.6832], ["O", 0.5729, 0.1246, 0.3591], ["Si", 0.06, 0.7514, 0.8482], ["Si", 0.5777, 0.1259, 0.5086], ["O", 0.0588, 0.7953, 0.4133], ["O", 0.2678, 0.5597, 0.3387], ["Si", 0.3954, 0.3271, 0.4441], ["O", 0.3078, 0.3631, 0.7196], ["Si", 0.9929, 0.7379, 0.286], ["Be", 0.4459, 0.7616, 0.7822], ["O", 0.8893, 0.9722, 0.6548], ["O", 0.3846, 0.594, 0.2541], ["O", 0.8718, 0.6211, 0.3221], ["O", 0.7079, 0.866, 0.2591], ["O", 0.915, 0.1815, 0.5348], ["O", 0.1925, 0.6993, 0.5095], ["O", 0.5284, 0.0639, 0.4538], ["Si", 0.6969, 0.1909, 0.3192], ["Si", 0.8316, 0.6034, 0.593], ["O", 0.0364, 0.1591, 0.726], ["Si", 0.923, 0.4347, 0.6498], ["O", 0.8658, 0.8775, 0.8235], ["O", 0.5985, 0.7997, 0.82], ["H", 0.0073, 0.1339, 0.2173], ["H", 0.3971, 0.6552, 0.227], ["H", 0.038, 0.5821, 0.2493], ["H", 0.5582, 0.9132, 0.1814], ["H", 0.0591, 0.0421, 0.9024], ["H", 0.4208, 0.8215, 0.8918], ["H", 0.2565, 0.1027, 0.8832], ["H", 0.3525, 0.5273, 0.8664]]}, "definitions": "The barrier for holes is the channel's valence edge less the insulator's, and that for electrons is the insulator's conduction edge less the channel's. By our own rule, the glass's valence edge passes over one filled level for every 20 anions, which in oxides usually puts it 0.2 to 0.7 eV under the highest, and with nitrogen can put it further. Its conduction edge passes over up to as many empty levels that are spread over fewer than ten atoms.", "run_times": ["r²SCAN and HSE06 on the channel in our DFT code, 2 runs (3 to 12 atoms): 8 to 30 s each on 16 vCPUs (AMD EPYC, Intel Xeon).", "melt, quench and vibrations of the glass with PET-MAD, 6 runs (124 atoms): 3,229 to 3,577 s each on 4 vCPUs (AMD EPYC).", "r²SCAN relaxation of the glass in our DFT code, 6 runs (124 atoms): 152 to 653 s each on 16 vCPUs (AMD EPYC).", "levels of the glass in our DFT code, once with HSE06 and twice with dielectric-dependent PBE0, 6 runs (124 atoms): 196 to 462 s each on 16 vCPUs (AMD EPYC, Intel Xeon).", "melt and quench of the film with PET-MAD, 16 runs (147 atoms): 2,085 to 3,299 s each on 4 vCPUs (AMD EPYC).", "relaxation of the sheet on the film with PET-MAD and D3, 16 runs (183 atoms): 360 to 866 s each on 4 vCPUs (AMD EPYC).", "r²SCAN+rVV10 relaxation of the stack in our DFT code, 16 runs (183 atoms): 58 to 315 s each on 16 vCPUs (AMD EPYC, Intel Xeon)."]}